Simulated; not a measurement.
{"formula": "Yb3SnO", "space_group": "Pm-3m", "property": "Mössbauer parameters", "of": {"nucleus": "119Sn"}, "method": {"name": "r²SCAN", "program": "dft", "known_error": "In our tests its isomer shifts missed 27 measured ones by 0.12 mm/s on average, and its splittings were typically a quarter off, and too large for tin(II)."}, "notes": ["The parameters are for atoms at rest. Velocities are for the γ ray of 23.87 keV.", "The isomer shift is against CaSnO₃ or SnO₂, from the density at the nucleus by a straight line that is fitted to the measured shifts of 27 sites. How well it ranks similar crystals hasn't been tested.", "The values leave out spin–orbit coupling.", "The remaining notes are on the crystal's structure and ground state.", "r²SCAN binds trivalent Yb too weakly, by about 0.6 eV for each Yb atom beyond its usual error, and divalent YbCl₂ by 0.4, in our tests against measurement."], "caution": "The crystal's structure or ground state is in some doubt; see the notes after the results.", "values": {"sites": {"Sn": {"isomer_shift_mm_per_s": 1.6, "quadrupole_splitting_mm_per_s": 0}}}, "structure": {"cell": {"a": 4.758}, "sites": [["Yb", "3c", 0, 0.5, 0.5], ["Sn", "1a", 0, 0, 0], ["O", "1b", 0.5, 0.5, 0.5]], "relaxed_in": "r²SCAN", "starting_structure": "a measured one from the Crystallography Open Database"}, "ground_state": {"method": "r²SCAN", "program": "dft", "energy_above_hull_meV_per_atom": 0, "magnetic_order": "none"}, "notes_on_the_results": {"notes": ["By Löwdin's projections, Sn's valence shell holds 1.07 s and 2.97 p electrons. These counts move charge from anions to cations, so they compare only between sites with like neighbours, and to about 0.03 electron. In a few test crystals an s electron was worth about +3.6 mm/s of shift, and a p electron −0.4.", "The remaining notes are on the crystal's structure and ground state.", "r²SCAN puts ytterbium's filled 4f states too high, which often closes a gap. In that functional the crystal's electrons nearly fill whole bands, so the real one may well be a semiconductor.", "Spin–orbit coupling takes the ground state's density of states at the Fermi level from 0.39 to 8.24 per eV per atom. So large a change may come from a sharp peak, and is then unreliable."]}, "run_times": {"this_property": ["r²SCAN single point with electric field gradients, 2 runs (5 atoms): 24 s (3,456 k-points) and 27 s (2,048 k-points) on 4 vCPUs (AMD EPYC).", "r²SCAN single point (5 atoms, 864 k-points): 11 s on 4 vCPUs (AMD EPYC).", "Together these used 4.1 vCPU-minutes."]}}